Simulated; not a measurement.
{"formula": "Ge3N4", "space_group": "Fd-3m", "property": "point defect", "of": {"defect": "N on Ge's site", "site": ["Ge", "8a", 0.125, 0.125, 0.125]}, "method": {"name": "r²SCAN supercell at one k-point, searched from several starting structures in PBEsol, corrected for its size, and set against HSE06's band edges", "program": "VASP 6.6.1, with our DFT code for the band edges and the permittivity, and pydefect 0.10.1 for the correction", "known_error": "This sort of defect wasn't checked systematically, but donors' levels deeper than 0.1 eV were 0.4 eV from measured ones on average, and anion vacancies' 0.6 eV; formation energies were 0.5 eV off for Schottky and Frenkel pairs, nearly all in halides, and a like calculation of neutral oxygen vacancies was 0.8 eV off."}, "notes": ["The remaining notes are on the crystal's structure and ground state.", "The gap in r²SCAN is typically 20 to 30% too narrow, by our tests."], "caution": "Some of these results are doubtful; see the notes after them.", "values": {"host_band_gap_eV": 3.44, "stable_charges": [1, -1], "further_charges_may_be_stable": true, "transition_levels": [{"charges": "+1/-1", "above_valence_band_eV": 1.97, "below_conduction_band_eV": 1.47}], "formation_energy_with_fermi_level_at_valence_band_top_eV": {"+1": 5.39, "0": 7.55, "-1": 9.33, "-2": 12.79, "-3": 16.57}, "formation_energy_with_fermi_level_in_mid_gap_eV": 7.11, "growth_for_these_energies": {"chemical_potentials_from_elements_at_0_K_eV": {"N": -0.1, "Ge": 0.0}, "in_equilibrium_with": ["elemental Ge"]}, "capture_of_a_carrier": {"charge_before": -1, "captures": "hole", "zero_phonon_line_eV": 1.78, "relaxation_energy_eV": 0.39, "mean_phonon_energy_meV": 81, "huang_rhys_factor": null, "classical_barrier_to_nonradiative_capture_eV": 1.26, "emission_peak_if_radiative_eV": 1.4, "emission_width_at_300_K_eV": 0.44}}, "structure": {"origin_choice": 2, "cell": {"a": 8.215}, "sites": [["Ge", "8a", 0.125, 0.125, 0.125], ["Ge", "16d", 0.5, 0.5, 0.5], ["N", "32e", 0.2581, 0.2581, 0.2581]], "relaxed_in": "r²SCAN", "starting_structure": "a calculated one from the Materials Project"}, "ground_state": {"method": "r²SCAN", "program": "our DFT code", "energy_above_hull_meV_per_atom": 108, "magnetic_order": "none"}, "notes_on_the_results": {"notes": ["Charges from +1 to −3 were calculated, in a supercell of 84 atoms whose images lie 10.1 Å apart. There, at one mean-value k-point, away from Γ, VASP relaxed 16 defect structures with PBEsol, and then, with r²SCAN, the best at each charge that the defect held. A relaxation stops, often at its first step in the second functional, once it is predicted to gain under 4 meV more in the first or 8 meV in the second, and that gain is counted. One that runs out of steps may have up to 50 meV left. The size correction (after Kumagai and Oba) uses a static permittivity of 14.8. Of two sites it is on the one that is lowest at a charge of +1, by 0.11 eV in PBEsol. Its other charges were started only there, and on another site its levels may differ.", "Aligned by the mean electrostatic potential, HSE06's valence-band top lies 0.55 eV below r²SCAN's, and its conduction-band bottom 0.21 eV above r²SCAN's, whose gap is 2.68 eV with the supercell's settings. Unless it is said below, a deep level stays put while those edges move, so its depth changes by that edge's shift.", "The level (+1/−1) takes more than one electron at once (negative U), and there the charge 0 lies 0.19 eV higher.", "At a charge of +1, it has 2 N at 1.18 Å, where Ge had 4 N at 1.89 Å (of which 2 N are now 2.55 Å away), and lies 0.8 Å off the site. At a charge of −1, it has 1 N at 1.17 Å, where Ge had 4 N at 1.89 Å (of which 3 N are now 2.25 to 2.28 Å away), and lies 0.5 Å off the site.", "At a charge of −3 it or the atoms near it can rearrange, but the best such structure that was found misses being stable by 0.35 eV where it comes nearest: it has 2 N at 1.48 Å, where Ge had 4 N at 1.89 Å (of which 2 N are now 2.39 to 3.04 Å away), and lies 1.1 Å off the site.", "By these energies the crystal can't form from N₂ at 1000 K and 1 bar (−1.03 eV for N), so the growth that needs the least of that gas is taken, whether or not it is the best.", "At a charge of −1 the defect can capture a hole from the valence-band top, which frees 1.78 eV. The atoms then move, by 6.5 amu^½ Å in mass-weighted distance, and give 0.39 eV to phonons, so the emission peaks at 1.40 eV. Of that relaxation, 0.18 eV is the correction for the cell's size, mostly for the ions' polarisation beyond it. The motion and its forces are only those within the cell. By the forces that set off that motion, the phonons' mean energy is 81 meV, and so the Huang–Rhys factor is 4.8. That makes the band 0.42 eV wide at half its height in the cold, and 0.44 eV at 300 K. The two states' parabolas cross 1.3 eV up, which is the classical barrier to capture without light. Any error in HSE06's gap passes into these energies. This capture is at the level (0/−1), 1.78 eV above the valence-band top and 1.66 eV below the conduction-band bottom. That isn't among the levels above, since the state at a charge of 0 misses being stable by 0.19 eV where it comes nearest. In that state, with one unpaired electron and 38% of the atoms' spin on one N, it has 2 N at 1.28 Å, where Ge had 4 N at 1.89 Å (of which 2 N are now 2.46 Å away), and lies 0.6 Å off the site. Stiff modes rule the phonons' mean energy, and far softer ones the atoms' motion, so that Huang–Rhys factor can't be trusted. In our tests in GaN, this method's emission peaks were 0.15 to 0.9 eV too low.", "A separate search, for the crystal's doping limits, found this defect lower, with a formation energy at the valence-band top of 3.67 eV at a charge of +3, 4.33 eV at +2, 8.99 eV at −1 and 12.10 eV at −2, though perhaps on another site. So a stable charge or a level may be missing or wrong here.", "The size correction reaches 1.6 eV, so the energy at a charge of −3 is less sure. Only the nearest neighbours are listed, so longer bonds may be left out. HSE06 often makes so wide a gap too narrow, by a few tenths of an eV or, in the widest, by over 2 eV, so levels may lie further from one edge or both than is given, and one just inside the true gap may be missed. The edges' error also passes into the formation energies of charged states, and of those with a shallow or localised carrier.", "The remaining notes are on the crystal's structure and ground state.", "The crystal lies 108 meV per atom above another structure of this formula, one from the Materials Project in space group P31c."]}, "run_times": {"this_property": ["Our DFT code, r²SCAN single point (14 atoms, 4×4×4 k-mesh): 5 s on 4 vCPUs (AMD EPYC).", "Our DFT code, HSE06 single point with band energies (14 atoms, 4×4×4 k-mesh, bands at 1 k-point): 16 s on 16 vCPUs (AMD EPYC).", "Our DFT code, r²SCAN single point with band energies (14 atoms, 5×5×5 k-mesh, bands at 4 k-points): 6 s on 4 vCPUs (AMD EPYC).", "Our DFT code, r²SCAN DFPT Γ-point phonons, permittivity and Born charges with their ground state (14 atoms, 5×5×5 k-mesh, further k-points of its own for the field's response): 42 s on 4 vCPUs (AMD EPYC 9R45).", "pydefect, finite-size charge corrections, 18 runs: 2 to 3 s each on 4 vCPUs, summing to 41 s.", "Its runs, timed or not, include those on the perfect crystal, and any on an element, but not those behind its hull of competing phases."]}}